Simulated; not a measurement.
{"formula": "AgPt2S4", "space_group": "P2/m", "property": "band gap under pressure", "method": {"name": "r²SCAN, from cells of slightly less and more volume with the shape and atoms relaxed, at 0 K", "program": "dft", "known_error": "In our tests of r²SCAN on nine mostly stiff crystals without moments, the gap's dE/d ln V was on average 1.0 eV from the measured one and its dE/dP 7 meV per GPa, though a soft crystal's error per GPa can be many times that."}, "notes": ["The slopes leave out spin–orbit coupling, which can change them.", "The remaining notes are on the crystal's structure and ground state.", "r²SCAN puts Cu's and Ag's filled d levels too high, so such a compound's gap is typically 0.6 to 1.1 eV too narrow, and can close."], "caution": "Some of these results are doubtful; see the notes after them.", "structure": {"cell": {"a": 6.291, "b": 7.149, "c": 6.822, "beta": 117.3}, "sites": [["Ag", "2m", 0.2184, 0, 0.4045], ["Pt", "1b", 0, 0.5, 0], ["Pt", "1h", 0.5, 0.5, 0.5], ["Pt", "2j", 0.5, 0.2549, 0], ["S", "2m", 0.2537, 0, 0.7862], ["S", "2n", 0.229, 0.5, 0.7966], ["S", "4o", 0.3003, 0.2805, 0.2249]], "relaxed_in": "r²SCAN", "starting_structure": "a guess, made by putting other elements into another crystal's structure, and relaxing or resizing it with learned potentials"}, "values": {"gap_slope_with_pressure_meV_per_GPa": 9.5, "gap_slope_with_log_volume_eV": -0.87, "least_direct_gap_slope_with_log_volume_eV": -1.72, "hydrostatic_bulk_modulus_GPa": 91.4}, "ground_state": {"method": "r²SCAN", "program": "dft", "energy_above_hull_meV_per_atom": 0, "band_gap_eV": 0.44, "band_gap_with_spin_orbit_eV": 0.48, "magnetic_order": "none"}, "notes_on_the_results": {"notes": ["With 2% less and more volume (steps of 0.02 in ln V), and the shape and atoms relaxed, the pressure changes by +1.92 and −1.74 GPa, which is a bulk modulus of 91.4 GPa. Each 1% of volume changes a by 0.32%, b by 0.31% and c by 0.35%, and the angles too.", "The r²SCAN gap changes by +16 meV when squeezed and by −18 meV when stretched, so dE/d ln V is −0.87 eV and dE/dP is 9.5 meV per GPa.", "The least direct gap changes by +33 meV when squeezed and by −36 meV when stretched, so its dE/d ln V is −1.72 eV and its dE/dP is 18.8 meV per GPa.", "A slope of under 1 eV in the volume is within the method's error, so even its sign is unsure."]}, "run_times": {"this_property": ["r²SCAN relaxation in a fixed cell, 7 runs (14 atoms, 144 k-points): from 8 s (2 steps) to 27 s (5 steps) on 16 vCPUs (AMD EPYC), summing to 2.1 min.", "r²SCAN single point with band energies, 3 runs (14 atoms, 96 k-points, bands at 66 k-points): 10 to 11 s each on 16 vCPUs (AMD EPYC), summing to 32 s.", "Together these used 42 vCPU-minutes."]}}